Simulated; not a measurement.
{"formula": "C26H36N4O8Zn", "space_group": "P-1", "property": "band gap", "method": {"name": "HSE06, without phonons or spin–orbit coupling, but for the values that name the coupling", "program": "dft"}, "notes": ["Coordinates of k are in the reciprocal axes of the conventional cell."], "structure": {"cell": {"a": 8.058, "b": 7.982, "c": 11.141, "alpha": 89.4, "beta": 77.71, "gamma": 67.07}, "sites": [["N", "2i", 0.1067, 0.7274, 0.051], ["N", "2i", 0.2012, 0.5031, 0.6921], ["H", "2i", 0.0553, 0.3673, 0.3627], ["H", "2i", 0.0552, 0.393, 0.6056], ["H", "2i", 0.0954, 0.1966, 0.7894], ["H", "2i", 0.1676, 0.6065, 0.7574], ["H", "2i", 0.2081, 0.0054, 0.6332], ["H", "2i", 0.2321, 0.6557, 0.5381], ["H", "2i", 0.296, 0.2475, 0.1686], ["H", "2i", 0.2968, 0.0248, 0.4083], ["H", "2i", 0.3039, 0.989, 0.0238], ["H", "2i", 0.3207, 0.6297, 0.8976], ["H", "2i", 0.3191, 0.0479, 0.8834], ["H", "2i", 0.3044, 0.3444, 0.4531], ["H", "2i", 0.3376, 0.274, 0.7405], ["H", "2i", 0.3955, 0.7059, 0.6901], ["H", "2i", 0.4489, 0.3141, 0.9655], ["H", "2i", 0.4554, 0.5277, 0.3301], ["H", "2i", 0.487, 0.2549, 0.5292], ["H", "2i", 0.4772, 0.8793, 0.235], ["Zn", "1a", 0, 0, 0], ["C", "2i", 0.0244, 0.6909, 0.1591], ["C", "2i", 0.0251, 0.505, 0.6736], ["C", "2i", 0.0509, 0.0093, 0.373], ["C", "2i", 0.0852, 0.5211, 0.2062], ["C", "2i", 0.1039, 0.0229, 0.2371], ["C", "2i", 0.1164, 0.0046, 0.5749], ["C", "2i", 0.1668, 0.014, 0.4488], ["C", "2i", 0.2414, 0.3825, 0.1358], ["C", "2i", 0.2557, 0.5928, 0.9833], ["C", "2i", 0.3268, 0.4188, 0.0223], ["C", "2i", 0.3171, 0.5385, 0.5819], ["C", "2i", 0.4087, 0.3753, 0.4861], ["C", "2i", 0.4633, 0.5868, 0.6228], ["O", "2i", 0.027, 0.9096, 0.8178], ["O", "2i", 0.2731, 0.9677, 0.1857], ["O", "2i", 0.2814, 0.9698, 0.943], ["O", "2i", 0.3977, 0.144, 0.7557]], "relaxed_in": "r²SCAN+rVV10", "starting_structure": "a measured one from the Crystallography Open Database"}, "values": {"band_gap_eV": 4.31, "gap_type": "indirect, but nearly direct", "valence_top_at": "zone-boundary point k = (0.5, 0, 0)", "conduction_bottom_at": "zone-boundary point k = (0, 0, 0.5)", "least_direct_gap_eV": 4.32, "least_direct_gap_at": "zone-boundary point k = (0.5, 0, 0)", "band_gap_with_spin_orbit_eV": 4.31}, "ground_state": {"method": "r²SCAN+rVV10", "program": "dft", "energy_above_hull_meV_per_atom": 127, "band_gap_eV": 3.23, "magnetic_order": "none"}, "notes_on_the_results": {"notes": ["Spin–orbit coupling doesn't change the gap in r²SCAN on this structure, and so is taken not to change HSE06's.", "The remaining notes are on the crystal's structure and ground state.", "Its volume ends 7% smaller than in the measured structure from which it began. The calculation leaves out thermal and zero-point expansion."], "on_the_method": {"known_error": "In our tests on crystals other than halides to which it gave 4 to 6 eV, HSE06 missed 14 measured band gaps by 0.4 eV on average, nearly always too narrow, and 28 edges of absorption by as much, either way."}}, "run_times": {"this_property": ["HSE06 single point with band energies (75 atoms, 12 k-points, bands at 6 k-points): 32 s on 32 vCPUs (AMD EPYC).", "r²SCAN single point, 2 runs (75 atoms): 12 s (18 k-points) and 28 s (75 k-points) on 16 vCPUs (AMD EPYC).", "r²SCAN single point with band energies, 2 runs (75 atoms, 18 k-points): 24 s (bands at 46 k-points) and 34 s (bands at 95 k-points) on 16 vCPUs (AMD EPYC).", "r²SCAN+SOC single point with band energies (75 atoms, 18 k-points, with a search for the band edges over many further k-points): 47 s on 16 vCPUs (AMD EPYC).", "Together these used 56 vCPU-minutes.", "Of these, the runs added for a study of the band edges with spin–orbit coupling (methods run: r²SCAN, r²SCAN+SOC) used 39 vCPU-minutes.", "A calculation may also rest on runs that weren't added for it."]}}